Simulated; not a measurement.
{"material": "amorphous CaO on GaSb", "family": "amorphous insulators on silicon, germanium and other cubic channels", "design": {"channel": "GaSb", "host": "Ca", "guest": null, "share": 0.1, "nitrogen": 0}, "what": "one periodic stack of amorphous CaO and GaSb(001), with two interfaces", "formula": "Ca84Ga48O96Sb40", "method": "A stack is periodic, with two abrupt interfaces on GaSb(001), and has no native oxide, interlayer, hydrogen or fixed charge. Both of the channel's faces end in Ga. The insulator has just enough extra anions to take the electrons of the faces' cut bonds. The insulator was melted and quenched between the faces by the learned potential PET-MAD, with every mass set to 25 u, under restraints that keep the channel whole, its back bonds free of anions, the anions apart and the film unpolarised. Then r²SCAN relaxed it for up to about eight steps at one k-point, with the channel's inner planes held, and lined up the two sides by the potentials at their atoms. The insulator's edges are medians over 6 cells of the glass alone, which PET-MAD quenched and r²SCAN relaxed. They are from PBE0 with 1/ε∞ of exact exchange, in one snapshot of PET-MAD's zero-point and 300 K vibrations. The channel's edges are HSE06's at r²SCAN's lattice, with the valence edge raised as spin–orbit coupling raises r²SCAN's. The code is our DFT code, but for the channel's lattice and spin–orbit shift and the glass's ε∞, which are VASP's.", "check_against_measurements": {"summary": "This method failed its check, against internal photoemission from one group on 12 channels and photoemission from seven groups on silicon. Between channels, a change in the insulator's conduction edge over the channel's valence edge was 0.68 eV off (root mean square), where 0.5 was allowed and predicting no change gives 0.70. A change of insulator was 0.69 eV off for electrons, against 0.64, and 0.87 for holes, against 0.92. Without silica, both were about twice as far off as predicting no change. Against internal photoemission, the conduction edges of insulators other than silica lay 0.5 eV too low on silicon, on average, and 0.5 eV too high on germanium. Barriers for holes were 0.7 eV too high on average, and Al₂O₃'s and HfO₂'s on silicon 0.9 to 2.3 eV too high. Nine of the alloy channels weren't compared, SiGe among them. The channel's gap, which the barrier for electrons subtracts, is unchecked, as are the density, the permittivity and the bonds.", "properties": {}}, "caveats": ["The potential feels no long-range field, and it sets where the ions near the interface end up, and so the interface's dipole. Melting eight pairs again in r²SCAN moved their mean barriers by up to 0.7 eV, and the standard errors leave that out.", "A stack has a gap if r²SCAN gives it over 0.3 eV at its one k-point. The others are averaged in, and the mean is unsound if they are the majority.", "By our own rule, a cell is partly crystallised if its cations' strongest Bragg peak is over half a perfect crystal's. Glassy ones have 0.15 to 0.4 of it, and some lie between.", "The hybrid's gaps of these glasses can miss those of real films by about 2 eV either way. Silica's is 9.9 eV against a measured 8.9 (Afanas'ev and Stesmans, 2000)."], "this_stack": {"electron_barrier_ev": 1.18, "hole_barrier_ev": 3.071, "r2scan_gap_at_one_k_point_ev": 0.939}, "mean_of_all_stacks": {"electron_barrier_ev": 1.377, "hole_barrier_ev": 2.875, "percent_with_a_gap": 100.0}, "partly_crystallised": false, "strongest_bragg_peak_of_the_cations": 0.349, "mean_atom_of_the_channel_faces": {"bonds_to_insulator_anions": 2.062, "bonds_to_insulator_cations": 0.062, "bonds_along_the_face": 0.0, "share_with_under_four_bonds": 0.0}, "largest_force_left_ev_angstrom": 0.219, "quench_ps": 14.4, "structure_from_learned_potential": {"lattice_angstrom": [[12.272, 0.0, 0.0], [0.0, 12.272, 0.0], [0.0, 0.0, 38.432]], "sites_fractional": [["Ga", 0.9705, 0.9876, 0.4155], ["Ga", 0.2728, 0.2813, 0.4022], ["Ga", 0.9648, 0.4692, 0.4048], ["Ga", 0.2753, 0.7723, 0.3966], ["Ga", 0.4757, 0.9733, 0.394], ["Ga", 0.7703, 0.2643, 0.4046], ["Ga", 0.4685, 0.4913, 0.3991], ["Ga", 0.7979, 0.7851, 0.4066], ["Sb", 0.1219, 0.3784, 0.3628], ["Sb", 0.3679, 0.1278, 0.3584], ["Sb", 0.1198, 0.884, 0.3624], ["Sb", 0.3736, 0.6275, 0.3563], ["Sb", 0.626, 0.3782, 0.3631], ["Sb", 0.8799, 0.1201, 0.3643], ["Sb", 0.6365, 0.8725, 0.3598], ["Sb", 0.8721, 0.624, 0.3638], ["Ga", 0.0001, 0.2462, 0.3216], ["Ga", 0.243, 0.9944, 0.3193], ["Ga", 0.0051, 0.7515, 0.3219], ["Ga", 0.2462, 0.4995, 0.3194], ["Ga", 0.5039, 0.2529, 0.3206], ["Ga", 0.7544, 0.0059, 0.3201], ["Ga", 0.5052, 0.7516, 0.319], ["Ga", 0.7474, 0.5008, 0.321], ["Sb", 0.125, 0.125, 0.2794], ["Sb", 0.375, 0.375, 0.2794], ["Sb", 0.125, 0.625, 0.2794], ["Sb", 0.375, 0.875, 0.2794], ["Sb", 0.625, 0.125, 0.2794], ["Sb", 0.875, 0.375, 0.2794], ["Sb", 0.625, 0.625, 0.2794], ["Sb", 0.875, 0.875, 0.2794], ["Ga", 0.0, 0.0, 0.2395], ["Ga", 0.25, 0.25, 0.2395], ["Ga", 0.0, 0.5, 0.2395], ["Ga", 0.25, 0.75, 0.2395], ["Ga", 0.5, 0.0, 0.2395], ["Ga", 0.75, 0.25, 0.2395], ["Ga", 0.5, 0.5, 0.2395], ["Ga", 0.75, 0.75, 0.2395], ["Sb", 0.125, 0.375, 0.1996], ["Sb", 0.375, 0.125, 0.1996], ["Sb", 0.125, 0.875, 0.1996], ["Sb", 0.375, 0.625, 0.1996], ["Sb", 0.625, 0.375, 0.1996], ["Sb", 0.875, 0.125, 0.1996], ["Sb", 0.625, 0.875, 0.1996], ["Sb", 0.875, 0.625, 0.1996], ["Ga", 0.0, 0.25, 0.1597], ["Ga", 0.25, 0.0, 0.1597], ["Ga", 0.0, 0.75, 0.1597], ["Ga", 0.25, 0.5, 0.1597], ["Ga", 0.5, 0.25, 0.1597], ["Ga", 0.75, 0.0, 0.1597], ["Ga", 0.5, 0.75, 0.1597], ["Ga", 0.75, 0.5, 0.1597], ["Sb", 0.125, 0.125, 0.1197], ["Sb", 0.375, 0.375, 0.1197], ["Sb", 0.125, 0.625, 0.1197], ["Sb", 0.375, 0.875, 0.1197], ["Sb", 0.625, 0.125, 0.1197], ["Sb", 0.875, 0.375, 0.1197], ["Sb", 0.625, 0.625, 0.1197], ["Sb", 0.875, 0.875, 0.1197], ["Ga", 0.0034, 0.9991, 0.078], ["Ga", 0.2528, 0.2492, 0.0792], ["Ga", 0.0029, 0.4996, 0.0786], ["Ga", 0.2477, 0.7539, 0.0792], ["Ga", 0.5032, 0.9978, 0.0807], ["Ga", 0.7531, 0.25, 0.0803], ["Ga", 0.5036, 0.4985, 0.078], ["Ga", 0.7538, 0.7457, 0.0793], ["Sb", 0.1395, 0.3823, 0.0384], ["Sb", 0.3918, 0.1321, 0.0408], ["Sb", 0.1399, 0.8885, 0.0353], ["Sb", 0.3743, 0.6295, 0.04], ["Sb", 0.6381, 0.3732, 0.0373], ["Sb", 0.8864, 0.1382, 0.0394], ["Sb", 0.6276, 0.8732, 0.0412], ["Sb", 0.8869, 0.633, 0.0382], ["Ga", 0.002, 0.2827, 0.9976], ["Ga", 0.3009, 0.9959, 0.998], ["Ga", 0.0361, 0.7483, 0.9953], ["Ga", 0.2338, 0.537, 0.9972], ["Ga", 0.5436, 0.2173, 0.9986], ["Ga", 0.7388, 0.0232, 0.0063], ["Ga", 0.4785, 0.7686, 0.0007], ["Ga", 0.7924, 0.4744, 0.9997], ["O", 0.7962, 0.778, 0.7088], ["O", 0.8713, 0.024, 0.8121], ["O", 0.4871, 0.0155, 0.9098], ["Ca", 0.8142, 0.89, 0.7558], ["O", 0.4255, 0.5975, 0.5936], ["Ca", 0.089, 0.7635, 0.8978], ["O", 0.9447, 0.8223, 0.8664], ["Ca", 0.5389, 0.2772, 0.6996], ["O", 0.7243, 0.3933, 0.5088], ["O", 0.0735, 0.7598, 0.7568], ["O", 0.8637, 0.268, 0.6699], ["Ca", 0.1157, 0.3532, 0.5585], ["O", 0.7864, 0.4892, 0.7507], ["Ca", 0.8906, 0.4079, 0.4808], ["O", 0.2864, 0.628, 0.6588], ["O", 0.2766, 0.7621, 0.5495], ["O", 0.6451, 0.1132, 0.5951], ["Ca", 0.465, 0.9628, 0.4919], ["O", 0.5438, 0.7261, 0.9602], ["O", 0.7178, 0.8205, 0.4447], ["Ca", 0.1476, 0.4854, 0.7577], ["Ca", 0.313, 0.215, 0.6729], ["Ca", 0.9812, 0.1116, 0.7728], ["Ca", 0.1452, 0.6611, 0.6917], ["Ca", 0.3838, 0.5367, 0.6947], ["Ca", 0.3454, 0.4704, 0.5493], ["O", 0.4136, 0.3707, 0.6691], ["O", 0.9523, 0.0064, 0.6289], ["Ca", 0.0357, 0.9762, 0.8506], ["Ca", 0.2578, 0.756, 0.7647], ["Ca", 0.6974, 0.096, 0.7975], ["Ca", 0.1499, 0.644, 0.5272], ["O", 0.5463, 0.6204, 0.674], ["Ca", 0.6663, 0.2098, 0.501], ["Ca", 0.6782, 0.3926, 0.8565], ["Ca", 0.0879, 0.9131, 0.7241], ["Ca", 0.3404, 0.9091, 0.9248], ["Ca", 0.7979, 0.1621, 0.712], ["Ca", 0.6771, 0.6615, 0.9261], ["O", 0.9931, 0.3105, 0.8529], ["Ca", 0.8731, 0.8844, 0.9202], ["O", 0.7744, 0.2599, 0.908], ["Ca", 0.8645, 0.1751, 0.8548], ["Ca", 0.503, 0.2202, 0.4332], ["O", 0.3902, 0.371, 0.416], ["Ca", 0.6411, 0.5483, 0.7185], ["O", 0.52, 0.8486, 0.5884], ["Ca", 0.6114, 0.7832, 0.7086], ["Ca", 0.6587, 0.3587, 0.7749], ["O", 0.2991, 0.5022, 0.9567], ["Ca", 0.0582, 0.706, 0.4439], ["O", 0.9997, 0.0173, 0.5185], ["O", 0.9478, 0.0629, 0.8986], ["O", 0.5498, 0.4619, 0.8182], ["O", 0.6503, 0.0272, 0.5022], ["O", 0.0159, 0.5174, 0.4476], ["O", 0.2663, 0.9182, 0.7375], ["O", 0.4011, 0.9404, 0.8178], ["O", 0.2309, 0.2271, 0.445], ["Ca", 0.2996, 0.8197, 0.8487], ["O", 0.0286, 0.5318, 0.7145], ["Ca", 0.1332, 0.1008, 0.9205], ["O", 0.4122, 0.7626, 0.8913], ["Ca", 0.7831, 0.8595, 0.8395], ["O", 0.2387, 0.2407, 0.8929], ["O", 0.4745, 0.7792, 0.4907], ["O", 0.622, 0.7477, 0.8348], ["O", 0.6322, 0.1048, 0.9825], ["Ca", 0.5576, 0.873, 0.8732], ["Ca", 0.6463, 0.468, 0.5555], ["O", 0.0377, 0.3206, 0.5018], ["O", 0.3963, 0.885, 0.9824], ["Ca", 0.6355, 0.3894, 0.9355], ["Ca", 0.1776, 0.2403, 0.8354], ["Ca", 0.5492, 0.7555, 0.4398], ["Ca", 0.7237, 0.2333, 0.6293], ["Ca", 0.2596, 0.0313, 0.4368], ["O", 0.1518, 0.7134, 0.8471], ["Ca", 0.4959, 0.6174, 0.8531], ["O", 0.2901, 0.4182, 0.795], ["O", 0.6067, 0.3641, 0.6013], ["O", 0.0908, 0.9964, 0.4434], ["Ca", 0.8603, 0.1334, 0.946], ["Ca", 0.5246, 0.8194, 0.7906], ["Ca", 0.3926, 0.294, 0.7658], ["O", 0.1279, 0.0843, 0.8075], ["O", 0.1699, 0.9936, 0.577], ["O", 0.371, 0.6867, 0.81], ["Ca", 0.2957, 0.0437, 0.7808], ["O", 0.1149, 0.6216, 0.9855], ["O", 0.0516, 0.5284, 0.8047], ["Ca", 0.6989, 0.0166, 0.4467], ["O", 0.7013, 0.8383, 0.9075], ["O", 0.0416, 0.4905, 0.9102], ["Ca", 0.4591, 0.0907, 0.8468], ["Ca", 0.3264, 0.9591, 0.6809], ["O", 0.9326, 0.8368, 0.4213], ["O", 0.3027, 0.2865, 0.5603], ["O", 0.879, 0.0487, 0.45], ["Ca", 0.1604, 0.9162, 0.519], ["O", 0.6859, 0.2146, 0.4409], ["Ca", 0.6347, 0.1321, 0.899], ["O", 0.2783, 0.5973, 0.7386], ["Ca", 0.4365, 0.5502, 0.7749], ["O", 0.2547, 0.5168, 0.4991], ["Ca", 0.9159, 0.8963, 0.4852], ["Ca", 0.896, 0.3861, 0.7971], ["Ca", 0.56, 0.4419, 0.4796], ["Ca", 0.4669, 0.7118, 0.5474], ["Ca", 0.0286, 0.1383, 0.4771], ["O", 0.5082, 0.2808, 0.9577], ["O", 0.7613, 0.5269, 0.9556], ["Ca", 0.4121, 0.3608, 0.847], ["O", 0.8692, 0.364, 0.4232], ["Ca", 0.8931, 0.8932, 0.6714], ["O", 0.3337, 0.5041, 0.8761], ["Ca", 0.1274, 0.9249, 0.6319], ["O", 0.7901, 0.9742, 0.9636], ["Ca", 0.0105, 0.718, 0.8109], ["O", 0.4008, 0.1252, 0.6308], ["O", 0.2346, 0.6995, 0.4356], ["Ca", 0.4166, 0.6038, 0.9257], ["O", 0.6421, 0.029, 0.8494], ["Ca", 0.9631, 0.5652, 0.955], ["Ca", 0.7158, 0.6196, 0.8008], ["O", 0.5776, 0.5279, 0.9016], ["O", 0.1694, 0.5249, 0.571], ["O", 0.2736, 0.0593, 0.9555], ["Ca", 0.4873, 0.2119, 0.5856], ["O", 0.0253, 0.2165, 0.9549], ["O", 0.2897, 0.0198, 0.4918], ["Ca", 0.3491, 0.1828, 0.5125], ["O", 0.5053, 0.5697, 0.4386], ["Ca", 0.4515, 0.7482, 0.6373], ["Ca", 0.3597, 0.6384, 0.4728], ["Ca", 0.6036, 0.9183, 0.952], ["Ca", 0.4982, 0.4814, 0.6305], ["O", 0.5183, 0.2492, 0.8788], ["O", 0.3592, 0.1979, 0.813], ["O", 0.4986, 0.2684, 0.489], ["O", 0.6438, 0.1397, 0.6757], ["O", 0.1798, 0.0842, 0.6639], ["Ca", 0.6095, 0.9841, 0.5574], ["O", 0.3979, 0.1635, 0.7233], ["O", 0.5088, 0.5326, 0.5254], ["O", 0.6437, 0.1977, 0.7487], ["Ca", 0.9098, 0.3967, 0.7105], ["O", 0.3012, 0.8573, 0.6325], ["Ca", 0.9987, 0.0649, 0.5735], ["O", 0.4439, 0.0661, 0.5492], ["Ca", 0.2393, 0.1483, 0.5974], ["O", 0.0466, 0.7692, 0.4976], ["O", 0.8407, 0.7487, 0.7916], ["O", 0.9204, 0.0113, 0.7242], ["O", 0.1813, 0.9247, 0.8909], ["O", 0.5195, 0.4206, 0.7386], ["Ca", 0.9772, 0.5016, 0.8561], ["O", 0.0692, 0.2209, 0.5971], ["O", 0.9786, 0.7585, 0.9503], ["Ca", 0.2177, 0.4209, 0.9127], ["Ca", 0.3929, 0.1867, 0.925], ["Ca", 0.1617, 0.4039, 0.4664], ["O", 0.5086, 0.9096, 0.6828], ["O", 0.5749, 0.6701, 0.7559], ["Ca", 0.9142, 0.6597, 0.7375], ["Ca", 0.252, 0.6545, 0.6032], ["O", 0.7513, 0.2687, 0.8186], ["O", 0.0575, 0.8197, 0.6766], ["O", 0.8082, 0.5035, 0.8374], ["Ca", 0.0134, 0.1641, 0.6502], ["O", 0.9272, 0.2708, 0.7519], ["O", 0.639, 0.9386, 0.7606], ["Ca", 0.9518, 0.3328, 0.9139], ["Ca", 0.5529, 0.0488, 0.7231], ["O", 0.3843, 0.8672, 0.4133], ["Ca", 0.2356, 0.563, 0.8305], ["Ca", 0.3452, 0.9196, 0.5784], ["O", 0.5075, 0.0363, 0.4367], ["Ca", 0.5527, 0.0227, 0.6375], ["O", 0.9083, 0.3901, 0.9803]]}, "structure_after_r2scan": {"lattice_angstrom": [[12.272, 0.0, 0.0], [0.0, 12.272, 0.0], [0.0, 0.0, 38.432]], "sites_fractional": [["Ga", 0.9467, 0.9963, 0.4144], ["Ga", 0.2736, 0.2805, 0.4001], ["Ga", 0.955, 0.4628, 0.4043], ["Ga", 0.2653, 0.7711, 0.3945], ["Ga", 0.4637, 0.9709, 0.3944], ["Ga", 0.7514, 0.2647, 0.4042], ["Ga", 0.4681, 0.493, 0.3976], ["Ga", 0.7869, 0.7882, 0.405], ["Sb", 0.1165, 0.3763, 0.3631], ["Sb", 0.3658, 0.1259, 0.3565], ["Sb", 0.1151, 0.8876, 0.361], ["Sb", 0.3686, 0.6271, 0.3555], ["Sb", 0.6226, 0.3823, 0.3617], ["Sb", 0.8659, 0.1239, 0.3636], ["Sb", 0.631, 0.8761, 0.36], ["Sb", 0.8689, 0.6235, 0.364], ["Ga", 0.9972, 0.2434, 0.3218], ["Ga", 0.2415, 0.9926, 0.3183], ["Ga", 0.0039, 0.7498, 0.3219], ["Ga", 0.243, 0.4965, 0.3193], ["Ga", 0.5037, 0.2526, 0.3203], ["Ga", 0.7513, 0.0045, 0.3194], ["Ga", 0.5032, 0.7496, 0.3192], ["Ga", 0.7484, 0.5015, 0.3204], ["Sb", 0.125, 0.125, 0.2794], ["Sb", 0.375, 0.375, 0.2794], ["Sb", 0.125, 0.625, 0.2794], ["Sb", 0.375, 0.875, 0.2794], ["Sb", 0.625, 0.125, 0.2794], ["Sb", 0.875, 0.375, 0.2794], ["Sb", 0.625, 0.625, 0.2794], ["Sb", 0.875, 0.875, 0.2794], ["Ga", 0.0, 0.0, 0.2395], ["Ga", 0.25, 0.25, 0.2395], ["Ga", 0.0, 0.5, 0.2395], ["Ga", 0.25, 0.75, 0.2395], ["Ga", 0.5, 0.0, 0.2395], ["Ga", 0.75, 0.25, 0.2395], ["Ga", 0.5, 0.5, 0.2395], ["Ga", 0.75, 0.75, 0.2395], ["Sb", 0.125, 0.375, 0.1996], ["Sb", 0.375, 0.125, 0.1996], ["Sb", 0.125, 0.875, 0.1996], ["Sb", 0.375, 0.625, 0.1996], ["Sb", 0.625, 0.375, 0.1996], ["Sb", 0.875, 0.125, 0.1996], ["Sb", 0.625, 0.875, 0.1996], ["Sb", 0.875, 0.625, 0.1996], ["Ga", 0.0, 0.25, 0.1597], ["Ga", 0.25, 0.0, 0.1597], ["Ga", 0.0, 0.75, 0.1597], ["Ga", 0.25, 0.5, 0.1597], ["Ga", 0.5, 0.25, 0.1597], ["Ga", 0.75, 0.0, 0.1597], ["Ga", 0.5, 0.75, 0.1597], ["Ga", 0.75, 0.5, 0.1597], ["Sb", 0.125, 0.125, 0.1197], ["Sb", 0.375, 0.375, 0.1197], ["Sb", 0.125, 0.625, 0.1197], ["Sb", 0.375, 0.875, 0.1197], ["Sb", 0.625, 0.125, 0.1197], ["Sb", 0.875, 0.375, 0.1197], ["Sb", 0.625, 0.625, 0.1197], ["Sb", 0.875, 0.875, 0.1197], ["Ga", 0.0021, 0.9979, 0.0782], ["Ga", 0.2504, 0.2518, 0.0789], ["Ga", 0.0017, 0.4998, 0.0788], ["Ga", 0.2437, 0.7552, 0.0791], ["Ga", 0.5003, 0.0002, 0.081], ["Ga", 0.7475, 0.2531, 0.0805], ["Ga", 0.4986, 0.5001, 0.0782], ["Ga", 0.7519, 0.7478, 0.0798], ["Sb", 0.1277, 0.3756, 0.0373], ["Sb", 0.3862, 0.1307, 0.0402], ["Sb", 0.1278, 0.8792, 0.0337], ["Sb", 0.363, 0.6248, 0.0397], ["Sb", 0.6248, 0.3708, 0.0368], ["Sb", 0.8758, 0.1325, 0.0414], ["Sb", 0.6188, 0.8694, 0.0416], ["Sb", 0.8814, 0.6316, 0.0388], ["Ga", 0.9788, 0.2747, 0.9993], ["Ga", 0.2879, 0.9913, 0.0001], ["Ga", 0.021, 0.7331, 0.9928], ["Ga", 0.2202, 0.5286, 0.9969], ["Ga", 0.5347, 0.212, 0.9963], ["Ga", 0.7318, 0.0169, 0.0074], ["Ga", 0.4665, 0.7672, 0.0019], ["Ga", 0.7786, 0.4784, 0.0026], ["O", 0.7612, 0.7716, 0.7092], ["O", 0.8265, 0.0141, 0.8105], ["O", 0.4555, 0.0108, 0.9112], ["Ca", 0.7777, 0.8836, 0.7571], ["O", 0.391, 0.5924, 0.5948], ["Ca", 0.064, 0.7588, 0.8969], ["O", 0.9186, 0.823, 0.8666], ["Ca", 0.5054, 0.27, 0.6993], ["O", 0.711, 0.3837, 0.5083], ["O", 0.0358, 0.7491, 0.7565], ["O", 0.8305, 0.2583, 0.6691], ["Ca", 0.0902, 0.3405, 0.5565], ["O", 0.7442, 0.4782, 0.7493], ["Ca", 0.876, 0.4028, 0.4795], ["O", 0.2277, 0.604, 0.6583], ["O", 0.2508, 0.753, 0.5475], ["O", 0.6147, 0.1025, 0.594], ["Ca", 0.438, 0.9525, 0.4914], ["O", 0.5269, 0.7255, 0.9603], ["O", 0.7137, 0.8133, 0.446], ["Ca", 0.1081, 0.4844, 0.7598], ["Ca", 0.2847, 0.2057, 0.6691], ["Ca", 0.9415, 0.104, 0.7743], ["Ca", 0.1018, 0.654, 0.6937], ["Ca", 0.3391, 0.5267, 0.6927], ["Ca", 0.3221, 0.4606, 0.5479], ["O", 0.3819, 0.3621, 0.6674], ["O", 0.9201, 0.9957, 0.6283], ["Ca", 0.011, 0.9772, 0.8526], ["Ca", 0.2195, 0.7485, 0.7667], ["Ca", 0.654, 0.0882, 0.797], ["Ca", 0.1297, 0.6328, 0.5232], ["O", 0.5055, 0.6102, 0.6735], ["Ca", 0.65, 0.2035, 0.5002], ["Ca", 0.6439, 0.3901, 0.8579], ["Ca", 0.0511, 0.904, 0.7259], ["Ca", 0.318, 0.9017, 0.9276], ["Ca", 0.7645, 0.1538, 0.7121], ["Ca", 0.662, 0.6613, 0.9276], ["O", 0.9552, 0.2898, 0.8438], ["Ca", 0.8529, 0.8815, 0.9214], ["O", 0.7353, 0.2603, 0.9058], ["Ca", 0.8068, 0.1598, 0.8554], ["Ca", 0.4778, 0.2178, 0.4361], ["O", 0.3908, 0.3714, 0.4123], ["Ca", 0.5974, 0.5398, 0.7185], ["O", 0.4918, 0.8416, 0.5889], ["Ca", 0.577, 0.7795, 0.7103], ["Ca", 0.6144, 0.3523, 0.7752], ["O", 0.2897, 0.4912, 0.9571], ["Ca", 0.0395, 0.6995, 0.4402], ["O", 0.9705, 0.9981, 0.5174], ["O", 0.9236, 0.0741, 0.8978], ["O", 0.5155, 0.4606, 0.8186], ["O", 0.6293, 0.0197, 0.5019], ["O", 0.0059, 0.51, 0.4472], ["O", 0.2314, 0.9078, 0.7374], ["O", 0.3704, 0.936, 0.8176], ["O", 0.2555, 0.2253, 0.4446], ["Ca", 0.2756, 0.8171, 0.85], ["O", 0.9878, 0.5228, 0.7169], ["Ca", 0.101, 0.0787, 0.9271], ["O", 0.3873, 0.7581, 0.8926], ["Ca", 0.755, 0.8517, 0.8408], ["O", 0.1723, 0.2363, 0.8952], ["O", 0.4582, 0.7692, 0.491], ["O", 0.5897, 0.7464, 0.8354], ["O", 0.6334, 0.1063, 0.9813], ["Ca", 0.5333, 0.8746, 0.875], ["Ca", 0.6329, 0.4493, 0.5559], ["O", 0.0223, 0.3107, 0.4995], ["O", 0.3878, 0.8856, 0.9834], ["Ca", 0.628, 0.3934, 0.9396], ["Ca", 0.1419, 0.2305, 0.833], ["Ca", 0.5439, 0.7485, 0.4417], ["Ca", 0.6906, 0.2221, 0.629], ["Ca", 0.2436, 0.0332, 0.4352], ["O", 0.126, 0.7214, 0.8443], ["Ca", 0.4645, 0.614, 0.8548], ["O", 0.251, 0.4113, 0.7955], ["O", 0.5797, 0.3531, 0.6016], ["O", 0.0712, 0.0364, 0.4356], ["Ca", 0.8213, 0.143, 0.9472], ["Ca", 0.4889, 0.811, 0.7914], ["Ca", 0.3464, 0.2861, 0.7629], ["O", 0.0948, 0.0712, 0.806], ["O", 0.1386, 0.979, 0.5762], ["O", 0.341, 0.6819, 0.8107], ["Ca", 0.2627, 0.0333, 0.7806], ["O", 0.103, 0.6102, 0.9806], ["O", 0.0209, 0.5313, 0.8078], ["Ca", 0.6758, 0.0128, 0.4465], ["O", 0.6807, 0.8382, 0.9074], ["O", 0.0202, 0.4649, 0.9065], ["Ca", 0.4243, 0.0872, 0.8475], ["Ca", 0.2921, 0.9487, 0.6808], ["O", 0.9226, 0.8425, 0.4187], ["O", 0.2749, 0.2754, 0.5581], ["O", 0.8536, 0.039, 0.451], ["Ca", 0.1341, 0.903, 0.5185], ["O", 0.6656, 0.2115, 0.4397], ["Ca", 0.5846, 0.1465, 0.9045], ["O", 0.2421, 0.5917, 0.7392], ["Ca", 0.3985, 0.5449, 0.775], ["O", 0.2436, 0.5111, 0.4961], ["Ca", 0.8818, 0.8799, 0.483], ["Ca", 0.851, 0.3667, 0.7964], ["Ca", 0.5416, 0.4384, 0.481], ["Ca", 0.441, 0.6999, 0.5477], ["Ca", 0.9945, 0.1282, 0.4789], ["O", 0.5003, 0.2609, 0.9528], ["O", 0.7475, 0.5301, 0.9579], ["Ca", 0.3763, 0.3587, 0.8436], ["O", 0.8561, 0.3601, 0.4221], ["Ca", 0.8593, 0.8878, 0.6724], ["O", 0.3084, 0.5025, 0.8751], ["Ca", 0.0953, 0.9151, 0.6317], ["O", 0.7799, 0.9696, 0.9645], ["Ca", 0.9766, 0.7147, 0.8119], ["O", 0.3706, 0.1135, 0.6275], ["O", 0.216, 0.7008, 0.4331], ["Ca", 0.4034, 0.6025, 0.929], ["O", 0.6101, 0.0383, 0.852], ["Ca", 0.9458, 0.5412, 0.9529], ["Ca", 0.6779, 0.6127, 0.8013], ["O", 0.5603, 0.5261, 0.9035], ["O", 0.1439, 0.5135, 0.5668], ["O", 0.2524, 0.0535, 0.9577], ["Ca", 0.4579, 0.2002, 0.5828], ["O", 0.9945, 0.2027, 0.9575], ["O", 0.2618, 0.0088, 0.4904], ["Ca", 0.325, 0.1741, 0.5101], ["O", 0.4965, 0.567, 0.4388], ["Ca", 0.424, 0.7428, 0.6365], ["Ca", 0.3409, 0.637, 0.469], ["Ca", 0.5866, 0.9181, 0.9535], ["Ca", 0.4688, 0.4723, 0.6296], ["O", 0.4571, 0.241, 0.8787], ["O", 0.3227, 0.19, 0.8108], ["O", 0.4822, 0.2647, 0.492], ["O", 0.6091, 0.13, 0.6751], ["O", 0.1491, 0.0802, 0.6593], ["Ca", 0.5824, 0.9744, 0.5561], ["O", 0.3618, 0.1549, 0.7205], ["O", 0.495, 0.5217, 0.5289], ["O", 0.6058, 0.1905, 0.7477], ["Ca", 0.8704, 0.3883, 0.7101], ["O", 0.269, 0.8442, 0.6325], ["Ca", 0.9666, 0.0477, 0.5722], ["O", 0.4166, 0.052, 0.547], ["Ca", 0.206, 0.1358, 0.5956], ["O", 0.0241, 0.7601, 0.494], ["O", 0.8056, 0.7402, 0.7922], ["O", 0.8844, 0.0023, 0.725], ["O", 0.1532, 0.9201, 0.8937], ["O", 0.4756, 0.4117, 0.7388], ["Ca", 0.9369, 0.4802, 0.8552], ["O", 0.0352, 0.2074, 0.5935], ["O", 0.9592, 0.7459, 0.9483], ["Ca", 0.1988, 0.4219, 0.9133], ["Ca", 0.3525, 0.1854, 0.927], ["Ca", 0.1507, 0.3924, 0.4649], ["O", 0.4734, 0.9005, 0.6819], ["O", 0.5393, 0.6626, 0.7562], ["Ca", 0.8721, 0.6502, 0.7394], ["Ca", 0.2172, 0.6408, 0.603], ["O", 0.7064, 0.2621, 0.8177], ["O", 0.0236, 0.8164, 0.6772], ["O", 0.7711, 0.4935, 0.8354], ["Ca", 0.9797, 0.1576, 0.6475], ["O", 0.8872, 0.259, 0.7504], ["O", 0.6003, 0.9286, 0.7593], ["Ca", 0.9787, 0.283, 0.9036], ["Ca", 0.5169, 0.0415, 0.7217], ["O", 0.3781, 0.8591, 0.4122], ["Ca", 0.2015, 0.5621, 0.8319], ["Ca", 0.3161, 0.909, 0.5783], ["O", 0.4858, 0.0333, 0.4377], ["Ca", 0.5215, 0.0115, 0.6362], ["O", 0.8877, 0.3862, 0.9845]]}, "definitions": "The barrier for holes is the channel's valence edge less the insulator's, and that for electrons is the insulator's conduction edge less the channel's. By our own rule, the glass's valence edge passes over one filled level for every 20 anions, which in oxides usually puts it 0.2 to 0.7 eV under the highest, and with nitrogen can put it further. Its conduction edge passes over up to as many empty levels that are spread over fewer than ten atoms.", "run_times": ["r²SCAN and HSE06 on the channel's crystal in our DFT code (8 atoms): 64 s on 16 vCPUs (AMD EPYC).", "melt, quench and vibrations of the glass with PET-MAD, 6 runs (112 atoms): 1,870 to 2,284 s each on 4 vCPUs (AMD EPYC).", "r²SCAN relaxation of the glass in our DFT code, 6 runs (112 atoms): 133 to 741 s each on 16 vCPUs (AMD EPYC).", "levels of the glass in our DFT code, once with HSE06 and twice with dielectric-dependent PBE0, 6 runs (112 atoms): 326 to 710 s each on 16 vCPUs (AMD EPYC, Intel Xeon).", "melt and quench of the insulator on the channel with PET-MAD, 10 runs (268 atoms): 1,091 to 1,712 s each on 16 vCPUs (AMD EPYC).", "r²SCAN relaxation of the stack in our DFT code, 10 runs (268 atoms): 513 to 1,572 s each on 16 vCPUs (AMD EPYC, Intel Xeon)."]}